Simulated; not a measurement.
{"formula": "Mn3Sn", "space_group": "Cmcm", "property": "relaxed structure and ground state", "method": {"name": "r²SCAN+rVV10", "program": "dft", "spin_orbit_shift_from": {"band gap": "r²SCAN+rVV10+SOC", "formation energy": "r²SCAN+rVV10+SOC"}, "in_general": "The crystal is relaxed with density functional theory in a plane-wave PAW code, using r²SCAN+rVV10, with spin. That is r²SCAN, a meta-GGA functional, with the nonlocal rVV10 term for dispersion forces. DFT starts from a learned potential's guess (PET-MAD or PET-OMat) where that lies near the starting structure, and from the starting structure too where the guess goes far. A few collinear magnetic orders are tried wherever a moment survives, and the relaxation keeps the starting symmetry unless such an order lowers it. All this is at 0 K, for perfectly ordered crystals, without zero-point energy, spin–orbit coupling or a Hubbard U.", "caveats": ["In our tests, without rVV10, r²SCAN made most magnetic metals' net moments too large, a few by over half. A weak moment can be several times too large, and even a large one may not be real.", "Real crystals have a little extra Mn on the Sn sites. This is the ideal Mn₃Sn."]}, "notes": ["In our tests, without rVV10, r²SCAN made most magnetic metals' net moments too large, a few by over half. A weak moment can be several times too large, and even a large one may not be real."], "caution": "Some of these results are doubtful; see the notes after them.", "structure": {"cell": {"a": 5.708, "b": 9.842, "c": 4.642}, "sites": [["Mn", "4c", 0, 0.1491, 0.25], ["Mn", "8g", 0.2484, 0.9129, 0.25], ["Sn", "4c", 0, 0.6687, 0.25]], "relaxed_in": "r²SCAN+rVV10", "starting_structure": "a measured one from the Crystallography Open Database", "before_relaxation": {"space_group": "P6_3/mmc", "cell": {"a": 5.67, "c": 4.53}, "sites": [["Mn", "6h", 0.833, 0.666, 0.25], ["Sn", "2c", "1/3", "2/3", 0.25]]}}, "values": {"volume_Å3_per_atom": 16.3, "density_g_per_cm3": 7.22, "formation_energy_eV_per_atom": -0.056, "cohesive_energy_eV_per_atom": 3.52, "band_gap_eV": 0.0, "formation_energy_with_spin_orbit_eV_per_atom": -0.056, "band_gap_with_spin_orbit_eV": 0.0, "magnetic_order": "antiferromagnetic", "net_spin_moment_μB_per_formula_unit": 0.0, "largest_atomic_spin_moment_μB": 3.8}, "measured": ["Measured at an unlisted temperature, in space group P6_3/mmc: a = 5.670 Å and c = 4.530 Å (Transactions of the Metallurgical Society of AIME 242, 1661, 1968; COD 1522909). The relaxed volume is 3.4% larger. The relaxed crystal is less symmetric than the measured one: its cell's shape differs by strains of up to 1.3%, and its atoms are displaced by up to 0.18 Å."], "notes_on_the_results": {"notes": ["Relaxed Mn₃Sn: space group Cmcm, 8 atoms in the primitive cell, 16.30 Å³ per atom, 7.22 g/cm³", "The crystal began in space group P6_3/mmc with 8 atoms in the primitive cell, and lost some of that symmetry.", "Neighbours: Mn1 has 8 Mn (2 at 2.72, 4 at 2.79 and 2 at 2.97 Å) and 4 Sn (2 at 2.86 and 2 at 2.93 Å) [anticuboctahedron]. Mn2 has 8 Mn at 2.72 to 2.97 Å and 4 Sn (1 at 2.79, 2 at 2.84 and 1 at 2.90 Å) [anticuboctahedron]. Sn has 12 Mn at 2.79 to 2.93 Å [anticuboctahedron].", "DFT ends in this structure both from the starting structure and from a learned potential's guess.", "Formation energy: −0.056 eV per atom, from antiferromagnetic δ-Mn (space group Im-3m, lower in r²SCAN+rVV10 than its usual form) and grey Sn (space group Fd-3m).", "Magnetism: undecided, since the lowest states are too close to rank with confidence. One has a net moment of 3.7 μB per formula unit, and the results here are for another, which is antiferromagnetic, with no net moment. Spins are opposed in all of the Mn1–Mn2 pairs at 2.72 Å and in all at 2.79 Å. The moments within atomic spheres, whose radii are about 0.4 of each atom's shortest bond and so grow with it, are Mn1 ±3.80, Mn2 ±3.76 μB.", "This is the lowest state found from 13 collinear starts. On the structure relaxed from parallel spins, rougher runs with fewer k-points give the states these energies in meV per Mn, by the share of Mn–Mn pairs that are opposed: 2/3 at 2.80 Å, 2/3 at 2.92 Å and none at 3.97 Å, −24; none at 2.80 Å, 2/3 at 2.92 Å and none at 3.97 Å, −23; this order (2/3 at 2.80 Å, none at 2.92 Å and none at 3.97 Å), −17.8; 2/3 at 2.80 Å, 2/3 at 2.92 Å and 1/3 at 3.97 Å, −3.5; parallel, 0. With each relaxed and with the full k-points, this state lies 29 meV per Mn below parallel spins. The order that is lowest in the list ends 1.4 meV per Mn above this one. The list leaves out further states, from +5.3 up.", "By our own fit to the orders' energies, the couplings compete. So a non-collinear order, which this search leaves out, is likely to be lower.", "Band gap (r²SCAN+rVV10): none, so it is a metal. The density of states at the Fermi level, averaged over about 0.1 eV, is 0.94 per eV per atom.", "In r²SCAN+rVV10 it is a metal with spin–orbit coupling and without it. The coupling hardly changes the density of states at the Fermi level.", "Spin moments in μB with the coupling (and without it, on the same k-mesh), given without their signs, and started from the ground state's own along c: Mn 3.77 (3.77). Orbital moments aren't counted.", "In r²SCAN+rVV10 the coupling hardly changes the formation energy."]}, "run_times": {"this_calculation": ["r²SCAN+rVV10 single point, 9 runs (8 atoms, spin-polarised): from 18 s (80 k-points) to 3.6 min (288 k-points, light settings) on 4 vCPUs (Intel Xeon), summing to 16 min.", "r²SCAN+rVV10 single point, 12 runs (spin-polarised): from 26 s (16 atoms, 144 k-points, light settings) to 5.9 min (16 atoms, 550 k-points) on 16 vCPUs, summing to 15 min.", "r²SCAN+rVV10 relaxation, 6 runs (spin-polarised): from 55 s (8 atoms, 392 k-points, 3 steps) to 5.3 min (16 atoms, 150 k-points, 6 steps) on 16 vCPUs (Intel Xeon), summing to 13 min.", "r²SCAN+rVV10 single point with band energies (16 atoms, 550 k-points, bands at 177 k-points, spin-polarised): 1.8 min on 16 vCPUs (AMD EPYC).", "r²SCAN+rVV10 single point with density of states (16 atoms, 105 k-points, 840-point k-mesh for the density of states, spin-polarised): 2.3 min on 16 vCPUs (Intel Xeon).", "r²SCAN+rVV10+SOC single point with density of states (16 atoms, 105 k-points, 840-point k-mesh for the density of states): 7.3 min on 16 vCPUs (AMD EPYC).", "Together these used 12 vCPU-hours."]}}